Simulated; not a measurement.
{"formula": "CoNiRh", "space_group": "Imm2", "property": "plasma frequency and Fermi velocity", "method": {"name": "r²SCAN", "program": "The DFT code and BoltzTraP2 26.3.1", "known_error": "In our tests on 28 metals, its plasma frequencies missed the measured ones by 13% in the median and were mostly too high, most of all in the magnets Fe and FeSn, at 1.7 and 2.6 times the measured."}, "notes": ["BoltzTraP2 interpolated the bands from 903 irreducible k-points. The sums over the Fermi surface are at 300 K, without spin–orbit coupling. The plasma frequency is Drude's, unscreened. All electrons are taken to have one mean free path λ, which isn't calculated. Correlations that make electrons heavier are left out.", "These are the figures of the magnetic order that is given, and can change much with that order.", "The remaining notes are on the crystal's structure and ground state.", "r²SCAN puts the magnetic metals Cr, Fe and Co too low in energy beside many of their compounds, so one that has been made can seem unstable, most of all where that element is among its competing phases.", "r²SCAN can give a metal moments that are too large, or that the real one lacks, and can choose the wrong order."], "caution": "The crystal's structure or ground state is in some doubt; see the notes after the results.", "values": {"plasma_frequency_eV": 6.03, "rms_fermi_velocity_1e5_m_per_s": 4.14, "resistivity_times_mean_free_path_1e-16_ohm_m2": 7.25, "lowest_plasma_frequency_eV": 5.5, "highest_plasma_frequency_eV": 6.76, "resistivity_times_mean_free_path_along_best_axis_1e-16_ohm_m2": 5.49, "resistivity_times_mean_free_path_along_worst_axis_1e-16_ohm_m2": 9.72, "spin_polarisation_of_current_percent": 35}, "structure": {"cell": {"a": 2.593, "b": 3.588, "c": 7.706}, "sites": [["Co", "2a", 0, 0, 0], ["Ni", "2a", 0, 0, 0.3386], ["Rh", "2a", 0, 0, 0.6687]], "relaxed_in": "r²SCAN", "starting_structure": "a calculated one from the Alexandria database"}, "ground_state": {"method": "r²SCAN", "program": "dft", "energy_above_hull_meV_per_atom": 41, "magnetic_order": "ferromagnetic"}, "notes_on_the_results": {"notes": ["The plasma frequency is 6.76 eV along a, 5.77 along b and 5.50 along c, with a root mean square of 6.03.", "The resistivity times λ is 5.49 × 10⁻¹⁶ Ω m² along a, 7.77 along b and 9.72 along c, with a harmonic mean of 7.25.", "The mean plasma frequency is 4.95 eV for the majority spin and 3.44 eV for the minority spin, which add in squares. In these sums the two spins have 0.16 and 0.81 states per eV and atom, with root-mean-square velocities of 8.27 and 2.59 × 10⁵ m/s. With one relaxation time, the current's spin polarisation is 35%, in favour of the majority spin.", "The remaining notes are on the crystal's structure and ground state.", "The ground state leaves out spin–orbit coupling, which is strong on Rh, and can change or remove the moments, and with them the order and any gap."]}, "run_times": {"this_property": ["r²SCAN single point with band energies, 3 runs (3 atoms, 6,000 k-points, spin-polarised): from 25 s (bands at 322 k-points) to 35 s (bands at 320 k-points) on 16 vCPUs (AMD EPYC), summing to 92 s.", "BoltzTraP2, band interpolation and Boltzmann transport, 2 runs (3 atoms, 10 bands): 20 s (322 irreducible k-points) and 23 s (903 irreducible k-points) on 4 vCPUs (AMD EPYC).", "Together these used 27 vCPU-minutes."]}}